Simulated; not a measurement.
{"title": "A matched pair for the selective deposition of Mo: Mo(C₆H₆)₂, with Hacac as the inhibitor, on W(110) and on Si₃N₄", "precursor": "Mo(C₆H₆)₂ [bis(benzene)molybdenum]", "inhibitor": "Hacac [acetylacetone (enol)]", "co-reactant": "H₂ [hydrogen]", "series": ["Selective deposition: each precursor, after Hacac [acetylacetone (enol)], on two surfaces. The first is bare W(110), and the second is amorphous Si₃N₄ with 4.3 NH₂ and 4.3 NH per nm²", "Selective deposition: Mo(C₆H₆)₂ [bis(benzene)molybdenum], after each inhibitor, on two surfaces. The first is bare W(110), and the second is amorphous Si₃N₄ with 4.3 NH₂ and 4.3 NH per nm²"], "method": "Plane-wave PAW DFT, on periodic slabs. Learned potentials quenched any glass and proposed the poses and paths, and r²SCAN+rVV10 refined the lowest, so it gives the structures, bond lengths and charges. The other functionals' energies are single points on those structures, with hybrids only where the slab has a gap. A lower pose or path may exist, and only a few sorts of first reaction were searched. On a layer those were up to three sorts at what is left of the surface, and one attack on the inhibitor.", "known_errors": "Such calculations failed our test of whether they predict a measured selectivity. A kinetic rule, which we fixed beforehand, turned their energies into a call of growth on one surface, on the other, or with no selectivity. It was right for 22 of 50 published cases (44%), where always saying “no selectivity” is right for 25. Of the 25 selective cases it got 6 and had 3 backwards, and it called 9 of the other 25 selective. Where all the functionals agreed it was right for 19 of 38. On 24 further cases it got 11, as does that same guess. This tests the slabs, the energies and that rule together, and says nothing of any one energy's accuracy. The simpler comparisons of rates that are given here weren't tested themselves, and neither they nor the methods' agreement should be read as a forecast of whether or where a film grows. Each surface is one small, ideal patch, which is taken to stay as it is. A rate is that of the most reactive site that was found, however scarce, so a face with few such sites can seem as reactive as one with many. Steps, grain boundaries, dirt, later reactions, the precursor's decomposition in the gas and the growth of nuclei are left out, so a ratio of first steps' rates isn't a film's selectivity. This method's transition states missed our check against measurements: r²SCAN+rVV10 put 18 of 19, mostly of small molecules on silicon and metals, lower against the gas than experiments do, and was off by 0.38 eV on average (76% of their mean size, or 3.7 decades in a rate at 250 °C), and rev-vdW-DF2 by 0.30 eV (59%). A second check judged r²SCAN+rVV10's mean errors by pass marks that we fixed beforehand. Its measurements are mostly of small molecules, and its desorptions mostly of weakly bound ones, near 200 K. The 55 free-energy barriers to desorption from metals were 22% off, mostly too high, which passes, but is no better than guessing one value for all (rev-vdW-DF2 was 30% off, mostly too low, and misses). Without Au and Ag r²SCAN+rVV10's error is 32%, which would miss. The 31 on bare oxides and graphite were 18% off, which passes (rev-vdW-DF2 was 29% off, and misses). The 20 prefactors of desorption were 1.5 decades off, mostly too high, which only just passes, but is no better than guessing one value for all. The 16 free-energy barriers to a first reaction on metals were 26% off, mostly too low, which misses (rev-vdW-DF2 was 26% off, mostly too low, and misses). The 14 free-energy barriers to a layer's decomposition on metals were 51% off, mostly too high, which misses, and is no better than guessing one value for all (rev-vdW-DF2 was 50% off, and misses). The worst was four times too high, in a perfect layer that left its fragments no free site, and 3 more layers gave no value. The 10 chances that a precursor reacts at a collision were 4.2 decades off, too high in 8, which misses, and is no better than guessing one value for all (rev-vdW-DF2 was 4.0 decades off, too high in 8, and misses). About half of those references are our estimates from the dose that saturates a face, whereas the calculation is for its best site. The 12 chances that H₂ or CH₄ reacts at a collision with a metal were 1.6 decades off, too high in 12, which passes (rev-vdW-DF2 was 1.0 decades off, too high in 10, and passes). The 43 full layers' densities were 27% off, which misses. On metals the outcome was right for 42 of 43 molecules that react on heating, and 18 of 27 that leave whole, which misses. Another 5 of its slowest cases hadn't ended. No rate was checked for a precursor of Mo, Ru or Hf, on a native oxide, or for any precursor on a layer. The Si₃N₄ slab isn't in its lowest form. The values here count from the slab as it was prepared, unless they say otherwise.", "definitions": "Energies are electronic ones, in eV, with no zero-point term. A binding energy, a top and a reaction energy count from the surface and the molecule apart, and are negative where they lie lower. A reaction's top is its highest saddle, or what stands in for one, and its products may lie higher still. Its barrier is that top above the whole molecule's bound state, as it's given. No barrier was searched between that state and the gas or a path's start, so the desorption barrier is taken as the binding's size. A reaction's values are those of the site where its path was followed, and its product may lie lower at another. A table of the fastest reaction's rates takes each method's own fastest at each temperature. But on a layer each reaction's way in from the gas was followed too, and gives the top where it's the harder step. A layer's loss counts from the intact layer, with any co-reactant apart. It's that of one of the better-held molecules, so a weaker one may go sooner, and the last ones later. A method that has no value for it is given r²SCAN+rVV10's in the fates. Those and the uptakes are a freshly dosed layer's, before any co-reactant. A star marks what is bound to the surface, and ·H a molecule or ligand that has taken up a hydrogen.", "rates": {"about": "Rates are by transition-state theory, from each named method's energies on r²SCAN+rVV10's structures, with a value for each temperature. The spread is the range of the methods' logarithms. rev-vdW-DF2 and optB88-vdW are close kin, so their agreement shows little. Gases are ideal, with their translation, rigid rotation, symmetry number and spin. Calculated vibrations are r²SCAN+rVV10's harmonic ones, of the whole molecule and of the surface's light atoms that it engages. A small imaginary one counts as real, and any under 50 cm⁻¹ is raised to that. Estimated vibrations come from a rule of ours, which turns a gas's rigid motions into soft vibrations and is fitted to calculated ones, so their prefactors are only typical ones. On 919 calculated states, most of them outside that fit, it misses the free energy's thermal part by 12% on average (about 13-fold in a rate at 280 °C), and by far more with bulky ligands, so it's shifted to match a like calculated state where there is one. For a bulky precursor that is bonded or reacting on an insulator's layer, that shift instead comes from fits of ours to how tightly its structure is held, made on about 4,000 calculated states. With each face left out in turn, they miss those states' thermal part by 5% on average (about threefold in a rate at 250 °C). They're less sure in the most crowded states, and at a top that is no saddle. On a conductor's layer the same fits are used, and are less sure, since they were made on insulators. They're corrected there by half of their mean miss on the clean face, for that precursor or else for others. Every site is taken to cover 0.2 nm², to match the calculated one, to ignore its neighbours and to trap each molecule that strikes it while it's empty. Desorption follows from that by detailed balance. “At once” marks a constant over kT/h, about 10¹³ s⁻¹, where this theory fails and no spread is given. A reaction's rate is how fast an unreacted site is converted for good, if that were its only reaction. A product can fall back until its by-product leaves, or until a further step uses it up, which is assumed to take a second. Only the time that a site spends unreacted is counted, so a rate can exceed that step's. A reaction with no barrier, whose product lies below the bound molecule, is taken straight from the gas, with no wait as that molecule, so its rate is an upper limit. A layer's group that leaves as a molecule counts as lost only once it's in the gas. An H atom that splits off an arriving molecule on a metal is assumed not to return. The rate includes the wait for a molecule, so it can't exceed the collisions, and methods that all reach that limit may still differ on the barrier. Tunnelling, other conformers and a weakly bound molecule's free gliding are left out, so the spread isn't the whole error. These are single steps on an ideal face, and not rates of growth.", "celsius": [150, 250, 350], "pressures_Pa": {"precursor": 10, "inhibitor": 100, "co-reactant": 100}}, "surfaces": {"W(110)": {"is": "bare W(110)", "work_function_eV": {"r²SCAN+rVV10": 4.99}}, "Si₃N₄": {"is": "amorphous Si₃N₄ with 4.3 NH₂ and 4.3 NH per nm²", "note": "This is one patch of 1.2 nm² of one glass, whose sites differ from each other and from other patches'. Its top has tetrahedra that share an edge, which may be unusually reactive.", "slab's_band_edges_from_the_vacuum_eV": {"r²SCAN+rVV10": {"highest_filled": -4.53, "lowest_empty": -0.76}, "HSE06-D3(BJ)": {"highest_filled": -5.15, "lowest_empty": -0.75}}}}, "precursor_on_the_clean_surfaces": {"W(110)": {"cell": "1.13 nm², 64 atoms before the gas, 3×3 k-points and 510 eV", "doubts": ["Some of these results are doubtful; see the notes after them."], "whole_molecule": {"held_by": "4 bonds between its Mo and the face's W and 14 bonds between its C and the face's W", "shortest_distances_Å": {"its Mo to the face's W": 2.55, "its C to the face's W": 2.08}, "its_most_stretched_bond": "Mo–C, by 82%", "bader_charge_of_the_bound_molecule_e": -2.24, "binding_energy_eV": {"r²SCAN+rVV10": -5.24, "rev-vdW-DF2": -4.55, "optB88-vdW": -4.1, "spread": "1.14 eV (22%)"}, "vibrations": "calculated", "desorption": {"log10_prefactor_per_second_at_250_C": 19.2, "log10_rate_constant_per_second": {"r²SCAN+rVV10": [-45.0, -32.7, -24.4], "rev-vdW-DF2": [-36.8, -26.0, -18.8], "optB88-vdW": [-31.5, -21.8, -15.2], "spread": [13.5, 10.9, 9.2]}}}, "fastest_reaction_by_r²SCAN+rVV10_at_250_C": {"equation": "Mo(C₆H₆)₂ → C₁₂H₁₁Mo* + H*, by C–H scission", "doubts": ["Its top is the highest structure on the lowest way through all that DFT's search calculated, and may be no true saddle.", "Some of these results are doubtful; see the notes after them."], "sort": "scission of one of its C–H bonds", "lengths_at_its_top_Å": {"C–H, parting": 1.74}, "bader_charge_of_the_gas's_atoms_at_its_end_e": -2.88, "reaction_energy_eV": {"r²SCAN+rVV10": -5.41, "rev-vdW-DF2": -4.67, "optB88-vdW": -4.19, "spread": "1.22 eV (23%)"}, "vibrations": "calculated", "log10_prefactor_per_second_at_250_C": 13.7, "notes_on_the_results": {"doubts": ["An approximate top stands in for its transition state, so its rate is rough. By r²SCAN+rVV10 at 250 °C its H could return within a second, so its rate holds only if that H is carried off.", "On its path the molecule comes near its periodic image, so the values include that contact."]}}, "other_reactions": [{"equation": "Mo(C₆H₆)₂ → Mo(C₆H₆)* + C₆H₆*", "doubts": ["Some of these results are doubtful; see the notes after them."], "r²SCAN+rVV10": {"reaction_energy_eV": -5.5}, "notes_on_the_results": {"doubts": ["One of its bonds parts where no saddle was located, so its saddle is that of another stage.", "On its path the molecule comes near its periodic image, so the values include that contact."]}}], "notes_on_the_results": {"doubts": ["The bound molecule comes within 2.2 Å of its periodic image, so its energy includes that contact.", "The bound molecule has a bond far longer than in the gas (Mo–C, by 82%), so it's only loosely called whole. Its binding, and the barriers that count from it, are those of a molecule that has already opened or partly come apart."]}}, "Si₃N₄": {"cell": "1.16 nm², 105 atoms before the gas, 1×1 k-points and 510 eV", "whole_molecule": {"held_by": "no bond or hydrogen bond, going by distances", "shortest_distances_Å": {"its Mo to the face's H": 2.92}, "bader_charge_of_the_bound_molecule_e": 0.01, "binding_energy_eV": {"r²SCAN+rVV10": -0.83, "rev-vdW-DF2": -0.71, "optB88-vdW": -0.92, "HSE06-D3(BJ)": -0.93, "ωB97M-V": -0.94, "spread": "0.23 eV (28%)"}, "vibrations": "calculated", "desorption": {"log10_prefactor_per_second_at_250_C": 16.7, "log10_rate_constant_per_second": {"r²SCAN+rVV10": [8.2, 9.9, 10.9], "rev-vdW-DF2": [9.6, 11.0, 11.9], "optB88-vdW": [7.1, 8.9, 10.2], "HSE06-D3(BJ)": [7.0, 8.8, 10.1], "ωB97M-V": [6.9, 8.8, 10.1], "spread": [2.7, 2.2, 1.8]}}}, "fastest_reaction_by_r²SCAN+rVV10_at_250_C": {"equation": "Mo(C₆H₆)₂ → Mo(C₆H₆)* + C₆H₆", "doubts": ["Some of these results are doubtful; see the notes after them."], "sort": "loss of its C₆H₆ to the gas", "lengths_at_its_top_Å": {"Mo–C, parting": 4.66, "Mo–N, forming": 2.37}, "reaction_energy_with_the_by_product_in_the_gas_eV": {"r²SCAN+rVV10": 0.9, "rev-vdW-DF2": 0.91, "optB88-vdW": 0.74, "HSE06-D3(BJ)": 0.77, "spread": "0.17 eV (19%)"}, "desorption_barrier_of_the_by_product_eV": {"r²SCAN+rVV10": 0.53, "rev-vdW-DF2": 0.45, "optB88-vdW": 0.62, "HSE06-D3(BJ)": 0.59, "spread": "0.17 eV (32%)"}, "vibrations": "calculated", "log10_prefactor_per_second_at_250_C": 12.5, "notes_on_the_results": {"doubts": ["Its saddle is very loose, or another motion's."]}}, "other_reactions": [{"equation": "N–H* + Mo(C₆H₆)₂ → N–Mo(C₆H₆)(C₆H₆·H)*", "doubts": ["Its top is the highest structure on the lowest way through all that DFT's search calculated, and may be no true saddle."], "r²SCAN+rVV10": {"reaction_energy_eV": 0.22}, "notes_on_the_results": {"doubts": ["At 250 °C its product mostly falls back."]}}]}}, "inhibitor_on_the_clean_surfaces": {"W(110)": {"cell": "1.13 nm², 64 atoms before the gas, 3×3 k-points and 540 eV", "whole_molecule": {"held_by": "2 bonds between its O and the face's W and 6 bonds between its C and the face's W", "shortest_distances_Å": {"its O to the face's W": 2.01, "its C to the face's W": 2.2}, "its_most_stretched_bond": "C–O, by 11%", "bader_charge_of_the_bound_molecule_e": -1.36, "binding_energy_eV": {"r²SCAN+rVV10": -3.12, "rev-vdW-DF2": -2.61, "optB88-vdW": -2.42, "spread": "0.70 eV (22%)"}, "vibrations": "calculated", "desorption": {"log10_prefactor_per_second_at_250_C": 20.7, "log10_rate_constant_per_second": {"r²SCAN+rVV10": [-16.9, -9.7, -4.8], "rev-vdW-DF2": [-10.7, -4.7, -0.6], "optB88-vdW": [-8.5, -2.9, 0.9], "spread": [8.4, 6.8, 5.7]}}}, "fastest_reaction_by_r²SCAN+rVV10_at_250_C": {"equation": "Hacac → C₅H₇O₂* + H*, by C–H scission", "doubts": ["Some of these results are doubtful; see the notes after them."], "sort": "scission of one of its C–H bonds", "lengths_at_its_top_Å": {"C–H, parting": 1.46}, "bader_charge_of_the_gas's_atoms_at_its_end_e": -1.91, "vibrations": "calculated", "log10_prefactor_per_second_at_250_C": 13.2, "notes_on_the_results": {"doubts": ["Its reaction energy is that of a lower form of the product, to which no way was calculated."]}}, "other_reactions": [{"equation": "Hacac → acac* + H*, by O–H scission"}]}, "Si₃N₄": {"cell": "1.16 nm², 105 atoms before the gas, 1×1 k-points and 540 eV", "whole_molecule": {"held_by": "2 hydrogen bonds between its O and the face's H", "shortest_distances_Å": {"its O to the face's H": 2.11}, "bader_charge_of_the_bound_molecule_e": 0.0, "binding_energy_eV": {"r²SCAN+rVV10": -0.72, "rev-vdW-DF2": -0.67, "optB88-vdW": -0.85, "HSE06-D3(BJ)": -0.76, "ωB97M-V": -0.76, "spread": "0.18 eV (25%)"}, "vibrations": "calculated", "desorption": {"log10_prefactor_per_second_at_250_C": 17.4, "log10_rate_constant_per_second": {"r²SCAN+rVV10": [10.2, 11.6, 12.5], "rev-vdW-DF2": [10.8, 12.0, 12.9], "optB88-vdW": [8.6, 10.3, 11.4], "HSE06-D3(BJ)": [9.7, 11.2, 12.2], "ωB97M-V": [9.6, 11.1, 12.1], "spread": [2.2, 1.7, 1.5]}}}, "fastest_reaction_by_r²SCAN+rVV10_at_250_C": {"equation": "NH₂* + Hacac → acac* + NH₃ (one of its paths)", "doubts": ["Its top is the highest structure on the lowest way through all that DFT's search calculated, and may be no true saddle.", "Some of these results are doubtful; see the notes after them."], "sort": "condensation of its O–H with the face's N–H group", "lengths_at_its_top_Å": {"O–H, parting": 1.83, "H–N, forming": 1.02, "Si–O, forming": 1.73}, "reaction_energy_with_the_by_product_in_the_gas_eV": {"r²SCAN+rVV10": -0.43, "rev-vdW-DF2": -0.37, "optB88-vdW": -0.56, "HSE06-D3(BJ)": -0.5, "ωB97M-V": -0.58, "spread": "0.21 eV (49%)"}, "vibrations": "calculated", "log10_prefactor_per_second_at_250_C": 11.9, "notes_on_the_results": {"doubts": ["An approximate top stands in for its transition state, so its rate is rough."]}}, "other_reactions": [{"equation": "Hacac → acac* + H*, by O–H scission, opening one of the face's Si–N bonds", "notes_on_the_results": {"doubts": ["At 250 °C its product mostly falls back."]}}, {"equation": "NH₂* + Hacac → acac* + NH₃ (one of its paths)", "r²SCAN+rVV10": {"reaction_energy_with_the_by_product_in_the_gas_eV": -0.04, "the_same_with_the_product_settled_to_a_lower_form_which_the_rates_do_not_use_eV": -0.2}}]}}, "inhibitor_layers": {"W(110)": {"form": "a layer of C₅H₇O₂ from Hacac, held by C–W and O–W bonds (Hacac → C₅H₇O₂* + ½ H₂)", "molecules_in_the_cell": 4, "molecules_per_nm2": 2.7, "height_Å": 4.1, "bonds_to_the_face": {"C–W": {"for_each_molecule": 4.0, "mean_Å": 2.34}, "O–W": {"for_each_molecule": 4.5, "mean_Å": 2.16}}, "share_of_the_face_hidden_from_above": 0.91, "widest_opening_from_above_Å": 1.3, "widest_opening_with_one_missing_Å": 5.1, "energy_of_adding_the_first_eV": {"r²SCAN+rVV10": -3.42, "rev-vdW-DF2": -3.03, "optB88-vdW": -3.04, "spread": "0.39 eV (11%)"}, "loss_by_H₂": {"equation": "C₅H₇O₂* + H₂ → Hacac + H*", "doubts": ["Some of these results are doubtful; see the notes after them."], "note": "In r²SCAN+rVV10 its top is crossed far faster than this, and the rate is set by the escape of what leaves.", "reaction_energy_with_the_by_product_adsorbed_eV": {"r²SCAN+rVV10": -0.29, "rev-vdW-DF2": -0.16, "optB88-vdW": -0.09, "spread": "0.20 eV (69%)"}, "reaction_energy_with_the_by_product_in_the_gas_eV": {"r²SCAN+rVV10": 2.28, "rev-vdW-DF2": 2.05, "optB88-vdW": 2.12, "spread": "0.23 eV (10%)"}, "vibrations": "calculated", "log10_rate_per_molecule_per_second": {"r²SCAN+rVV10": [-22.6, -14.3, -8.9], "rev-vdW-DF2": [-17.8, -10.5, -6.6], "optB88-vdW": [-17.8, -10.8, -7.1], "spread": [4.8, 3.8, 2.3]}, "notes_on_the_results": {"doubts": ["Its path passes through a minimum at -1.24 eV in r²SCAN+rVV10, and its rate includes the wait there, with another state's vibrations standing in for that minimum's.", "The layer is crowded, in that its weakest molecule gains 0.5 eV less than a lone one in r²SCAN+rVV10. Any one molecule's loss can relieve that, so a fast loss may only thin the layer."]}}}, "Si₃N₄": {"form": "a layer of C₅H₇O₂ from Hacac, held by O–Si bonds, in place of some of the face's NH₂ (Hacac + NH₂* → C₅H₇O₂* + NH₃)", "molecules_in_the_cell": 4, "molecules_per_nm2": 3.4, "height_Å": 4.0, "bonds_to_the_face": {"O–Si": {"for_each_molecule": 1.0, "mean_Å": 1.68}}, "hydrogen_bonds": {"the face's N–H to its O": {"for_each_molecule": 1.0, "mean_Å": 2.02}}, "share_of_the_face_hidden_from_above": 0.93, "widest_opening_from_above_Å": 1.2, "widest_opening_with_one_missing_Å": 3.9, "face's_protons_left_in_the_cell": {"N–H": 7}, "energy_of_adding_the_first_eV": {"r²SCAN+rVV10": -0.43, "rev-vdW-DF2": -0.37, "optB88-vdW": -0.56, "HSE06-D3(BJ)": -0.5, "ωB97M-V": -0.58, "spread": "0.21 eV (49%)"}, "notes_on_the_results": {"doubts": ["By r²SCAN+rVV10 this form wouldn't be taken up in 100 s at 100 Pa and then stay for a second, between 100 and 300 °C, so the layer may not form."]}}}, "precursor_on_a_full_layer": {"W(110)": {"whole_molecule": {"held_by": "no bond or hydrogen bond, going by distances", "shortest_distances_Å": {"its C to an inhibitor's H": 2.58}, "height_of_its_Mo_above_the_undisturbed_layer's_highest_heavy_atom_Å": 3.4, "bader_charge_of_the_bound_molecule_e": 0.13, "binding_energy_eV": {"r²SCAN+rVV10": -0.66, "rev-vdW-DF2": -0.55, "optB88-vdW": -0.76, "spread": "0.21 eV (32%)"}, "vibrations": "estimated", "desorption": {"log10_prefactor_per_second_at_250_C": 16.4, "log10_rate_constant_per_second": {"r²SCAN+rVV10": [9.9, 11.2, 12.0], "rev-vdW-DF2": [11.1, 12.2, 12.8], "optB88-vdW": [8.7, 10.2, 11.2], "spread": [2.4, 2.0, 1.6]}}}}, "Si₃N₄": "It isn't given here, since this layer isn't shown to stay at any of these temperatures, by any of the methods."}, "precursor_on_a_layer_with_one_molecule_missing": {"W(110)": {"not_searched": ["No further reaction was searched, since in the learned potential the precursor reacts freely with the face itself."], "whole_molecule": {"held_by": "bonding of its C to the face's W", "shortest_distances_Å": {"its C to the face's W": 2.22}, "height_of_its_Mo_above_the_undisturbed_layer's_highest_heavy_atom_Å": 0.8, "bader_charge_of_the_bound_molecule_e": -1.05, "binding_energy_eV": {"r²SCAN+rVV10": -1.97, "rev-vdW-DF2": -1.49, "optB88-vdW": -1.36, "spread": "0.61 eV (31%)"}, "vibrations": "estimated", "desorption": {"log10_prefactor_per_second_at_250_C": 18.3, "log10_rate_constant_per_second": {"r²SCAN+rVV10": [-5.2, -0.7, 2.4], "rev-vdW-DF2": [0.5, 4.0, 6.3], "optB88-vdW": [2.1, 5.2, 7.3], "spread": [7.3, 5.9, 4.9]}}}, "fastest_reaction_by_r²SCAN+rVV10_at_250_C": {"equation": "Mo(C₆H₆)₂ → C₁₂H₁₁Mo* + H*, by C–H scission", "doubts": ["Some of these results are doubtful; see the notes after them."], "sort": "scission of one of its C–H bonds", "lengths_at_its_top_Å": {"C–H, parting": 1.54}, "reaction_energy_eV": {"r²SCAN+rVV10": -2.51, "rev-vdW-DF2": -2.05, "optB88-vdW": -2.03, "spread": "0.48 eV (19%)"}, "vibrations": "estimated", "notes_on_the_results": {"doubts": ["Other bonds changed too, or an inhibitor was pushed up, and the energies include that."]}}, "other_reactions": [{"equation": "Mo(C₆H₆)₂ → its products* (Mo–C parted)", "doubts": ["Some of these results are doubtful; see the notes after them."], "r²SCAN+rVV10": {"reaction_energy_eV": -2.11}, "notes_on_the_results": {"doubts": ["No barrier was found.", "That nothing hinders its way from the gas is the learned potential's finding alone."]}}]}, "Si₃N₄": "It isn't given here, since this layer isn't shown to stay at any of these temperatures, by any of the methods."}, "comparison": {"about": "These are calculated steps on ideal slabs, and no forecast of whether or where a film grows, even where the methods agree. A rule that we built on such steps called 22 of 50 published cases of selective deposition rightly (44%), where always saying “no selectivity” gets 25. What follows comes from the same states as the rates above. The precursor's uptake is how often an empty site gains it for at least a second. Where the bound molecule stays that long, every collision is assumed to count, less any that a calculated saddle before that state turns back. Otherwise it's the collisions times the chance of its likeliest reaction that leaves its central atom there. It has a range where a product can fall back or carry that atom off, or where the whole molecule, if it ignored its neighbours, would fill most sites but leaves within a second, as the further step that uses that state up takes a second or no time. Where r²SCAN+rVV10 has a by-product leave within that second, its calculated exit is the further step, and gives no range. By our own criterion the inhibitor stays where a lone molecule takes the layer's form within 100 s at 100 Pa, and then can't return to the gas within a second. A form that loses an H to a metal, or an acidic one to a bare metallic nitride's N or a metal's adsorbed O (whose hop to the metal is assumed), stays instead unless it's over 0.2 eV uphill in free energy, with that H adsorbed or gone as H₂ at 0.1 Pa, and always where we lack the H's energy. The layer is then taken to be complete, unless heat removes one of its molecules, or takes one over the top of a scission on a metal (other than a β hydrogen's), within a second, which may only thin it, and the precursor then has no rate. Nor has it where a form that wouldn't last crosses such a top, or loses one of two fragments other than H, sooner than it returns to the gas. Otherwise, where no form stays the surface is taken to be clean, though a few molecules may still break there, and where only another form does, whose layer wasn't calculated, the precursor has no rate. A layer is full by our own cut-off on what a further molecule gains, and a missing molecule's site is as it was before the inhibitor came. Further bonds, cross-links and reactions of a molecule's leftover ligands are left out, and only a few sorts of loss were searched. A form that has given off a by-product is assumed not to return, though on a hydroxylated oxide it might, by taking a neighbouring OH's proton.", "the_inhibitor's_fate": {"W(110)": {"note": "These leave out its decomposition, which has no calculated rate.", "r²SCAN+rVV10": ["stays unless it decomposes", "stays unless it decomposes", "stays unless it decomposes"], "rev-vdW-DF2": ["stays unless it decomposes", "stays unless it decomposes", "stays unless it decomposes"], "optB88-vdW": ["stays unless it decomposes", "stays unless it decomposes", "stays unless it decomposes"]}, "Si₃N₄": {"r²SCAN+rVV10": ["reacts too slowly to stay", "reacts too slowly to stay", "reacts too slowly to stay"], "rev-vdW-DF2": ["reacts too slowly to stay", "reacts too slowly to stay", "reacts too slowly to stay"], "optB88-vdW": ["reacts too slowly to stay", "reacts too slowly to stay", "reacts too slowly to stay"], "HSE06-D3(BJ)": ["reacts too slowly to stay", "reacts too slowly to stay", "reacts too slowly to stay"], "ωB97M-V": ["reacts too slowly to stay", "reacts too slowly to stay", "reacts too slowly to stay"]}}, "log10_of_the_precursor's_uptake_on_W(110)_over_that_on_Si₃N₄": {"without the inhibitor": {"r²SCAN+rVV10": ["16.8 to 20.4", "14.5 to 17.4", "13.0 to 15.2"], "rev-vdW-DF2": ["18.0 to 21.6", "15.6 to 18.3", "13.9 to 16.0"], "optB88-vdW": ["15.0 to 17.5", "13.1 to 15.0", "11.8 to 13.3"], "spread": [4.1, 3.3, 2.7]}}, "at_250_C": {"the inhibitor": "By r²SCAN+rVV10, on W(110) the inhibitor stays unless it decomposes, and on Si₃N₄ it reacts too slowly to stay. On W(110) the layer's form comes from scission of its O–H bond, but a lone molecule mostly reacts by scission of one of its C–H bonds, from which no way to that form was calculated. On W(110) no rate is given for the layer's loss by heat. On Si₃N₄ the inhibitor would react in about 10^4.3 s, so a longer dose or a slightly lower barrier would leave some of it. On Si₃N₄ the inhibitor's own barrier is rough, as its top is no saddle.", "without the inhibitor": "By r²SCAN+rVV10, on W(110) the precursor binds by 5.2 eV and stays, and is assumed to be taken up at every collision, which is an upper limit, as any barrier on its way in is left out. On W(110) its bound state already has a bond far longer than in the gas, and so is partly reacted. On Si₃N₄ the precursor is taken up by reacting (Mo(C₆H₆)₂ → Mo(C₆H₆)* + C₆H₆), at under 10^-10 s⁻¹. On Si₃N₄ that reaction may have an easier way than the one that is given, so the rate may be too low. Its calculated uptake is at least tenfold faster on W(110) by all 3 methods."}}, "run_times": {"about": "Measured hours of all the calculations that this pair draws on, most of which other records share. A card is a GPU.", "programs": ["dft", "dft", "PET-MAD-S 1.6.0", "simple-dftd3 1.7"], "r²SCAN+rVV10": {"core_hours": 1300.72, "card_hours": 0.8}, "rev-vdW-DF2": {"core_hours": 160.09}, "optB88-vdW": {"core_hours": 149.7}, "HSE06-D3(BJ)": {"core_hours": 1.3, "card_hours": 0.17}, "ωB97M-V": {"core_hours": 2.83, "card_hours": 0.28}, "searches, and other runs": {"core_hours": 560.69, "card_hours": 0.36}}}